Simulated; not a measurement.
{"formula": "K2SnCl6", "space_group": "P4/mnc", "property": "lattice thermal conductivity", "of": {"temperature_K": 300}, "method": {"name": "harmonic phonons by finite displacements in r²SCAN+rVV10", "program": "Our DFT code for the forces and phonopy 4.13 for the interpolation, with our own scripts for the force constants and sums", "known_error": "In our tests of r²SCAN, 11 of 136 crystals with a measured structure had an imaginary mode, and in 7 crystals whose lowest mode was at 20i to 73i cm⁻¹, VASP's lay within 9 cm⁻¹ of it."}, "notes": ["The values leave out spin–orbit coupling.", "The remaining notes are on the crystal's structure and ground state.", "The gap of a halide in r²SCAN+rVV10 is typically 25 to 35% too narrow, by our tests."], "caution": "Some of these results are doubtful; see the notes after them.", "structure": {"cell": {"a": 6.876, "c": 10.22}, "sites": [["K", "4d", 0, 0.5, 0.25], ["Sn", "2a", 0, 0, 0], ["Cl", "4e", 0, 0, 0.24], ["Cl", "8h", 0.2028, 0.2907, 0]], "relaxed_in": "r²SCAN+rVV10", "starting_structure": "a measured one from the Crystallography Open Database"}, "values": {"conductivity_W_per_m_K": null}, "ground_state": {"method": "r²SCAN+rVV10", "program": "our DFT code", "energy_above_hull_meV_per_atom": 0, "magnetic_order": "none"}, "notes_on_the_results": {"notes": ["No conductivity was calculated, since the Boltzmann equation needs every phonon to be real.", "There are imaginary modes at 1 of the 6 wavevectors that were calculated. The lowest calculated mode is 22i cm⁻¹ at Γ. It has 70% of its kinetic energy on Cl and 30% on K. Cl moves furthest. So the crystal would probably distort at 0 K, unless zero-point motion prevents it. Heat can make such a structure stable, which harmonic phonons can't show."]}, "run_times": {"this_property": ["Our DFT code, r²SCAN+rVV10 single point (18 atoms, 32 k-points): 16 s on 4 vCPUs (AMD EPYC).", "Our DFT code, r²SCAN+rVV10 single point, 39 runs: from 7 s (18 atoms, 32 k-points) to 24 s (36 atoms, 16 k-points) on 16 vCPUs (AMD EPYC), summing to 11 min.", "Our DFT code, r²SCAN DFPT permittivity and Born charges with their ground state (18 atoms, 36 k-points, further k-points of its own for the field's response): 17 s on 16 vCPUs (AMD EPYC).", "phonopy, phonon spectrum and thermal properties from given force constants (18 atoms): 3 s on 4 vCPUs (AMD EPYC).", "phonopy, phonon density of states from given force constants (18 atoms): 3 s on 4 vCPUs (AMD EPYC).", "Together these used 3.1 vCPU-hours."]}}